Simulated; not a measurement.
{"formula": "InGeF7", "space_group": "P2_1", "property": "second-order optical susceptibility", "method": {"name": "r²SCAN perturbation theory to third order, for the electrons at low frequency with the ions held", "program": "The DFT code, with our own scripts for the figures over directions", "known_error": "In our tests on 17 crystals with gaps over 1.5 eV in r²SCAN, a main entry was typically 15% from the one measured with infrared light and at worst 3 times it, in NaNO₂, and small entries were far rougher."}, "notes": ["The response has local fields but no excitons, and keeps r²SCAN's own gap, which is about 4.3 eV on its k-mesh, though a mesh can miss the band edges.", "d is half of χ⁽²⁾, in Voigt's notation with x along a, y along b and z normal to both. Symmetry, and Kleinman's at low frequency, gives the entries that aren't listed, and all change sign in the inverted crystal.", "A powder's d is Kurtz and Perry's root mean square over orientations, which ignores phase matching. The largest d is a size, without its sign.", "Miller's ratio is the powder's d over the cube of the mean linear susceptibility.", "The remaining notes are on the crystal's structure and ground state.", "The gap of a halide in r²SCAN is typically 25 to 35% too narrow, by our tests."], "values": {"powder_d_pm_per_V": 0.07, "largest_d_with_pump_and_harmonic_polarised_alike_pm_per_V": 0.13, "light_polarised_for_that_d": "at θ = 67° from z and φ = 37° from x", "d_pm_per_V": {"d16": 0.08, "d14": 0.06, "d22": -0.03, "d23": 0.01}, "refractive_indices_for_light_polarised": {"at θ = 83° from z and φ = 0° from x": 1.513, "at θ = 7° from z and φ = 180° from x": 1.519, "along b": 1.523}, "miller_ratio_pm_per_V": 0.033}, "structure": {"cell": {"a": 5.518, "b": 5.256, "c": 7.898, "beta": 106.35}, "sites": [["In", "2a", 0.1353, 0, 0.2013], ["Ge", "2a", 0.3346, 0.0118, 0.7276], ["F", "2a", 0.0542, 0.209, 0.6897], ["F", "2a", 0.0547, 0.7069, 0.0152], ["F", "2a", 0.144, 0.727, 0.7075], ["F", "2a", 0.2837, 0.0098, 0.4925], ["F", "2a", 0.3962, 0.0305, 0.9561], ["F", "2a", 0.3806, 0.3248, 0.2533], ["F", "2a", 0.484, 0.8016, 0.273]], "relaxed_in": "r²SCAN", "starting_structure": "a guess, made by putting other elements into another crystal's structure, and relaxing or resizing it with learned potentials"}, "ground_state": {"method": "r²SCAN", "program": "dft", "energy_above_hull_meV_per_atom": 0, "magnetic_order": "none"}, "run_times": {"this_property": ["r²SCAN DFPT Raman tensors and χ⁽²⁾ with their ground state (18 atoms, 18 k-points, 75-point k-mesh for the density and further k-points of its own for the field's response): 65 s on 16 vCPUs (AMD EPYC)."]}}